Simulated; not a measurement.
{"formula": "NaNiO2", "space_group": "C2/m", "property": "electronic permittivity and Born charges", "method": {"name": "HSE06 perturbation theory, with the ions held, on the structure from r²SCAN+U (U = 2.4 eV on Ni), in its magnetic order", "program": "dft", "known_error": "In our tests of HSE06 on 15 magnetic insulators, beside four in which it gave no value or didn't finish, the electronic permittivity was typically 6% from the measured one, and no crystal's mean error was much over 10%, except in two compounds of Eu, whose values were 20 and 51% too high."}, "notes": ["The indices and the reflectance, at normal incidence, hold well below the gap and above the vibrations, and the polarisability is by Clausius and Mossotti's relation. A single permittivity is a mean over directions, and the single index and the reflectance follow from the mean electronic permittivity. The principal indices are listed lowest first, and the birefringence is their spread.", "Tensors have x along a and y in the plane of a and b, and a Born tensor is that of the atom at its site's listed position, with a row for each direction of the field.", "The structure's stability wasn't tested in HSE06.", "The remaining notes are on the crystal's structure and ground state.", "In our tests on oxides, the gap in r²SCAN with a U missed measured ones by 0.5 eV on average, and was about as often too wide as too narrow.", "r²SCAN+U can choose the wrong magnetic order, or give one to a crystal that really has none."], "caution": "Some of these results are doubtful; see the notes after them.", "structure": {"cell": {"a": 5.338, "b": 2.831, "c": 5.572, "beta": 110.92}, "sites": [["Na", "2a", 0, 0, 0], ["Ni", "2d", 0, 0.5, 0.5], ["O", "4i", 0.2136, 0, 0.6975]], "relaxed_in": "r²SCAN+U (U = 2.4 eV on Ni)", "starting_structure": "a measured one from the Crystallography Open Database"}, "values": {"electronic_permittivity": 5.02, "refractive_index": 2.24, "principal_refractive_indices": [1.793, 2.222, 2.63], "birefringence": 0.837, "reflectance_below_the_gap": 0.147, "electronic_polarisability_Å3_per_formula_unit": 5.38, "electronic_permittivity_tensor": [[4.9, 0, 0.26], [0, 6.92, 0], [0.26, 0, 3.25]], "born_charges_e": [{"site": "Na", "mean": 1.16, "tensor": [[0.97, 0, 0.16], [0, 0.97, 0], [0.03, 0, 1.54]]}, {"site": "Ni", "mean": 2.49, "tensor": [[2.7, 0, -0.26], [0, 3.93, 0], [0.06, 0, 0.85]]}, {"site": "O", "mean": -1.83, "tensor": [[-1.84, 0, 0.05], [0, -2.45, 0], [-0.04, 0, -1.2]]}]}, "ground_state": {"method": "r²SCAN+U", "program": "dft", "energy_above_hull_meV_per_atom": 0, "magnetic_order": "antiferromagnetic"}, "notes_on_the_results": {"notes": ["Where the gap without exact exchange is narrow or closed, as it is here, HSE06's electronic permittivity can be far off."]}, "run_times": {"this_property": ["HSE06 single point (8 atoms, 96 k-points, spin-polarised): 78 s on 16 vCPUs (AMD EPYC).", "HSE06 DFPT permittivity and Born charges with their ground state (8 atoms, 96 k-points, further k-points of its own for the field's response, spin-polarised): 1.9 min on 16 vCPUs (AMD EPYC).", "Together these used 52 vCPU-minutes."]}}